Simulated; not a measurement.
{"formula": "K2Bi2SnSe6", "space_group": "P-31m", "property": "relaxed structure and formation energy", "method": {"name": "r²SCAN+rVV10", "program": "dft"}, "notes": ["A learned potential took the relaxation's first steps, and DFT finished it. No distortion of lower symmetry was looked for, except any that an order of spins or orbitals brings, so the crystal may be unstable against one.", "The values with spin–orbit coupling rest on a further run, with no atom moved. All the others leave it out. In our tests on four compounds of Pb, formation energies lay 0.12 eV per atom below measured enthalpies on average without the coupling, and 0.03 below with it.", "The hull is built from a list of measured and predicted phases of these elements, in the same method. Most of those were relaxed by a learned potential and then loosely by DFT, which in a few left the potential's cell as it was.", "Without spin–orbit coupling, which lowers free atoms of Tl, Pb, Bi and Po, the cohesive energy is too high.", "Our list of phases has no other structure of this formula, so none was compared."], "caution": "Some of these results are doubtful; see the notes after them.", "structure": {"cell": {"a": 7.084, "c": 7.784}, "sites": [["K", "2c", "1/3", "2/3", 0], ["Bi", "2d", "1/3", "2/3", 0.5], ["Sn", "1b", 0, 0, 0.5], ["Se", "6k", 0.3079, 0, 0.291]], "relaxed_in": "r²SCAN+rVV10", "before_relaxation": {"source": "a calculated one, made by putting other elements into a structure from the Materials Project or the Crystallography Open Database and relaxing it with the learned potential PET-OMat", "space_group": "P-31m", "cell": {"a": 7.196, "c": 7.929}, "sites": [["K", "2c", "1/3", "2/3", 0], ["Bi", "2d", "1/3", "2/3", 0.5], ["Sn", "1b", 0, 0, 0.5], ["Se", "6k", 0.3098, 0, 0.2944]]}}, "values": {"formation_energy_eV_per_atom": -0.759, "energy_above_hull_meV_per_atom": 37, "cohesive_energy_eV_per_atom": 3.18, "band_gap_eV": 0.92, "gap_is_direct": false, "least_direct_gap_eV": 1.26, "density_g_per_cm3": 5.34, "volume_Å3_per_atom": 30.75, "magnetic_order": "none", "formation_energy_with_spin_orbit_eV_per_atom": -0.704, "band_gap_with_spin_orbit_eV": 0.86, "least_direct_gap_with_spin_orbit_eV": 1.16, "dimensions_of_bonding": 3, "is_polar": false, "nearest_neighbours_Å": {"Sn–Se": 2.72, "Bi–Se": 2.95, "K–Se": 3.34}, "neighbours": {"K": "6 Se at 3.34 Å [KSe₆ octahedron, angles 79 to 105°]", "Bi": "6 Se at 2.95 Å [BiSe₆ octahedron, angles 83 to 92°]", "Sn": "6 Se at 2.72 Å [SnSe₆ octahedron]", "Se": "1 Sn at 2.72 Å, 2 Bi at 2.95 Å and 2 K at 3.34 Å"}, "shortest_distances_of_other_pairs_Å": {"K–Bi": 3.89}, "lowest_mixture_of_other_formulas": [{"formula": "KBiSe2", "space_group": "R-3m", "share_of_atoms": 0.727, "formation_energy_eV_per_atom": -0.928}, {"formula": "SnSe2", "space_group": "P-3m1", "share_of_atoms": 0.273, "formation_energy_eV_per_atom": -0.443, "structure_is_from": "the Materials Project"}], "energy_above_that_mixture_meV_per_atom": 37}, "notes_on_the_results": {"notes": ["Through its 6 Se, Bi shares edges with 3 Bi and 3 Sn. Through its 6 Se, Sn shares edges with 6 Bi. That count leaves out K.", "The formation energy is relative to bcc K, rhombohedral Bi, grey Sn and trigonal Se.", "No moments survive from a start with parallel spins.", "The band gap is indirect, from L to a point near k = (0.33, 0.33, 0.46). At their nearest, the two edges' k-points lie 0.30 Å⁻¹ apart. The least direct gap lies at L. Here k is in the reciprocal axes of the conventional cell.", "Spin–orbit coupling narrows the gap in r²SCAN+rVV10 little, if at all. In our tests on such compounds of Pb, Bi or Po, that gap was typically 20 to 30% narrower than HSE06's, which may itself be too wide."], "on_the_method": {"known_error": "On compounds with a large volume per atom in our tests, it missed measured formation enthalpies by 0.06 eV per atom and volumes by 1.7% on average. Its competing phases and elements may have used any of our builds. Put on one zero, their energies agreed within 0.13 meV per atom in nine of ten, but about one magnetic run in fifty ended in another state."}}, "run_times": {"relaxation_and_ground_state": ["r²SCAN+rVV10 single point, 3 runs (11 atoms): from 16 s (4×4×4 k-mesh) to 19 s (150 k-points) on 4 vCPUs (Intel Xeon), summing to 54 s.", "r²SCAN+rVV10 relaxation (11 atoms, 48 k-points, 5 steps): 12 s on 16 vCPUs (Intel Xeon).", "r²SCAN+rVV10 single point with band energies, 3 runs (11 atoms, 81 k-points): from 10 s (bands at 42 k-points) to 26 s (bands at 54 k-points) on 16 vCPUs, summing to 47 s.", "r²SCAN+rVV10+SOC single point with band energies (11 atoms, 4×4×4 k-mesh, bands at 9 k-points): 18 s on 16 vCPUs (Intel Xeon).", "Together these used 24 vCPU-minutes."]}}